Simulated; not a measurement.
{"material": "amorphous Y₀.₆Al₀.₄O₁.₅ on monolayer MoS₂", "family": "amorphous insulators on monolayer channels", "design": {"channel": "MoS2", "host": "Y", "guest": "Al", "share": 0.4, "nitrogen": 0}, "what": "one periodic stack of amorphous Y₀.₆Al₀.₄O₁.₅ and monolayer MoS₂, with two interfaces", "formula": "Al19Mo12Y29H8O76S24", "method": "A stack is periodic, with one perfect trigonal prismatic sheet of 12 formula units between the two faces of a film of the insulator. The film was melted and quenched alone by the learned potential PET-MAD, with every mass set to 25 u, and four hydrogens on each face, which extra anions balance (two H₂O in an oxide). Restraints kept it within 21 Å, the anions apart, and each hydrogen on an anion near its face. That potential, with D3's dispersion, laid the sheet on the film and set the stack's height. Then r²SCAN+rVV10 relaxed its atoms for up to about eight steps at Γ, and r²SCAN at one other k-point lined up the sheet and the film's middle by the potentials at their atoms. The insulator's edges are medians over 6 cells of the glass alone, which PET-MAD quenched and r²SCAN relaxed. They are from PBE0 with 1/ε∞ of exact exchange, in one snapshot of PET-MAD's zero-point and 300 K vibrations. The sheet is cut from the 2H crystal, as r²SCAN+rVV10 relaxes that. Its edges are the free sheet's in HSE06, each moved as spin–orbit coupling moves r²SCAN's. The code is our DFT code, but for the crystal, the spin–orbit shifts and the glass's ε∞, which are VASP's.", "check_against_measurements": {"summary": "This method failed its check, against 20 barriers for holes by photoemission on MoS₂ and WS₂ of one or more layers. A change of insulator was 1.31 eV off (root mean square), where 0.5 was allowed and predicting no change gives 1.28. The values were 1.0 eV off, and the worst, one each of TiO₂ and ZnO, 2.5 eV. Three changes of channel on silica were 0.95 eV off, against 0.57. Six conduction edges by internal photoemission were from 0.4 eV too low to 1.4 eV too high. These figures are from before hydrogen was tethered to the anions in the melt. The channel's gap, which the barrier for electrons subtracts, is unchecked, as are the density, the permittivity and the bonds.", "properties": {}}, "caveats": ["The barriers rest on the dipoles of the film's faces, which the potential and the assumed amount of hydrogen set, and the standard errors leave that out. The potential feels no long-range field, and nothing keeps a film unpolarised. So a stack's barriers are for the film's middle, between faces whose own can differ by 2 eV. An insulator that is grown on a sheet may meet it quite differently, and its screening of the sheet's gap isn't included.", "A stack has a gap if r²SCAN gives it over 0.3 eV at its one k-point. The others are averaged in, and the mean is unsound if they are the majority.", "By our own rule, a cell is partly crystallised if its cations' strongest Bragg peak is over half a perfect crystal's. Glassy ones have 0.15 to 0.4 of it, and some lie between.", "The hybrid's gaps of these glasses can miss those of real films by about 2 eV either way. Silica's is 9.9 eV against a measured 8.9 (Afanas'ev and Stesmans, 2000).", "The quick quench leaves defects in some films, such as molecules of water, or silicon with under four anions."], "this_stack": {"electron_barrier_ev": 3.885, "hole_barrier_ev": 0.233, "r2scan_gap_at_one_k_point_ev": 0.864}, "mean_of_all_stacks": {"electron_barrier_ev": 3.215, "hole_barrier_ev": 0.903, "percent_with_a_gap": 100.0}, "partly_crystallised": false, "strongest_bragg_peak_of_the_cations": 0.18, "closest_pair_across_without_hydrogen": {"atoms": "S–O", "angstrom": 3.09}, "hydrogens_on_no_anion": 0, "oxygens_with_two_or_more_hydrogens": 0, "quench_ps": 14.4, "structure_from_learned_potential": {"lattice_angstrom": [[11.0, 0.0, 0.0], [-5.5, 9.526, 0.0], [0.0, 0.0, 25.002]], "sites_fractional": [["Mo", 0.1737, 0.6769, 0.0621], ["S", 0.838, 0.3425, 0.999], ["S", 0.8389, 0.3427, 0.1228], ["Mo", 0.3396, 0.0103, 0.0635], ["S", 0.0067, 0.6771, 0.0002], ["S", 0.0051, 0.6751, 0.1245], ["Mo", 0.1725, 0.1761, 0.0628], ["S", 0.8407, 0.8434, 0.999], ["S", 0.8381, 0.843, 0.1237], ["Mo", 0.3402, 0.5086, 0.0605], ["S", 0.0072, 0.1746, 0.9994], ["S", 0.005, 0.1768, 0.1239], ["Mo", 0.5069, 0.8443, 0.0619], ["S", 0.1735, 0.511, 0.9985], ["S", 0.1747, 0.509, 0.1214], ["Mo", 0.5066, 0.3427, 0.063], ["S", 0.1726, 0.0098, 0.0013], ["S", 0.1712, 0.0098, 0.1255], ["Mo", 0.6732, 0.676, 0.0611], ["S", 0.3399, 0.3402, 0.0], ["S", 0.3395, 0.3444, 0.1245], ["Mo", 0.8392, 0.0099, 0.0615], ["S", 0.5066, 0.6776, 0.999], ["S", 0.5054, 0.6759, 0.1224], ["Mo", 0.6724, 0.1753, 0.0619], ["S", 0.3399, 0.8445, 0.0006], ["S", 0.3402, 0.8432, 0.1251], ["Mo", 0.839, 0.5092, 0.0616], ["S", 0.5061, 0.1769, 0.0012], ["S", 0.5076, 0.1769, 0.1253], ["Mo", 0.0058, 0.8431, 0.0625], ["S", 0.672, 0.5078, 0.9999], ["S", 0.6748, 0.5115, 0.1243], ["Mo", 0.0057, 0.3419, 0.0606], ["S", 0.6725, 0.0095, 0.9994], ["S", 0.6737, 0.01, 0.1238], ["O", 0.7506, 0.1685, 0.7617], ["Al", 0.606, 0.1559, 0.3895], ["Al", 0.762, 0.5986, 0.5331], ["Y", 0.9411, 0.4107, 0.6306], ["O", 0.3079, 0.1659, 0.3527], ["Y", 0.3463, 0.8473, 0.2673], ["O", 0.3038, 0.3931, 0.7951], ["O", 0.2861, 0.7288, 0.4533], ["O", 0.8127, 0.4672, 0.2721], ["O", 0.3328, 0.239, 0.4583], ["Y", 0.8557, 0.7536, 0.41], ["O", 0.9971, 0.1539, 0.7755], ["O", 0.4488, 0.0058, 0.4038], ["Y", 0.9043, 0.9314, 0.5475], ["O", 0.3395, 0.0099, 0.8999], ["Y", 0.9154, 0.1394, 0.6903], ["O", 0.0493, 0.4274, 0.4689], ["O", 0.676, 0.5599, 0.6806], ["Y", 0.9084, 0.0183, 0.8449], ["O", 0.081, 0.8892, 0.36], ["O", 0.2317, 0.7227, 0.7304], ["O", 0.7935, 0.6876, 0.8185], ["Y", 0.2591, 0.02, 0.4231], ["O", 0.0287, 0.4204, 0.3299], ["Y", 0.7707, 0.8948, 0.2994], ["O", 0.4348, 0.6982, 0.5543], ["Al", 0.1894, 0.9548, 0.5409], ["O", 0.6429, 0.6969, 0.2356], ["O", 0.2029, 0.3298, 0.2741], ["Al", 0.4403, 0.2047, 0.3037], ["O", 0.3666, 0.3553, 0.6954], ["Y", 0.186, 0.5278, 0.4005], ["Al", 0.231, 0.9812, 0.8461], ["O", 0.1591, 0.5266, 0.8052], ["O", 0.9516, 0.6093, 0.3889], ["O", 0.3329, 0.4891, 0.4556], ["Al", 0.7773, 0.5263, 0.8076], ["O", 0.9604, 0.1057, 0.3084], ["O", 0.2142, 0.9386, 0.7024], ["O", 0.7107, 0.9034, 0.8043], ["O", 0.3405, 0.0836, 0.791], ["Y", 0.5118, 0.265, 0.5103], ["O", 0.9676, 0.614, 0.6523], ["O", 0.4842, 0.9663, 0.7609], ["O", 0.1503, 0.3044, 0.3883], ["O", 0.7124, 0.9457, 0.6984], ["Al", 0.0733, 0.9408, 0.6725], ["O", 0.6214, 0.5515, 0.4109], ["O", 0.0623, 0.6845, 0.2747], ["Al", 0.2767, 0.5551, 0.5807], ["O", 0.5807, 0.4847, 0.5321], ["O", 0.7779, 0.8945, 0.3859], ["Al", 0.6484, 0.9796, 0.7583], ["O", 0.3366, 0.052, 0.2639], ["Al", 0.303, 0.9062, 0.755], ["O", 0.3885, 0.5859, 0.3525], ["O", 0.2608, 0.3924, 0.5667], ["Al", 0.0631, 0.2793, 0.3273], ["O", 0.0386, 0.4247, 0.224], ["O", 0.3077, 0.6249, 0.6459], ["O", 0.5342, 0.2318, 0.6989], ["O", 0.6155, 0.4222, 0.7726], ["O", 0.5921, 0.8638, 0.4603], ["Y", 0.5393, 0.8036, 0.6418], ["O", 0.1109, 0.038, 0.8417], ["Y", 0.0856, 0.6468, 0.5014], ["O", 0.3168, 0.6462, 0.2329], ["Y", 0.1253, 0.0421, 0.2915], ["Y", 0.8476, 0.672, 0.2414], ["Y", 0.9521, 0.3404, 0.7959], ["O", 0.8482, 0.5042, 0.5168], ["O", 0.8209, 0.711, 0.5881], ["O", 0.9184, 0.2132, 0.8733], ["Al", 0.7523, 0.1141, 0.5807], ["Al", 0.5297, 0.1397, 0.6397], ["Y", 0.3911, 0.3873, 0.3908], ["O", 0.7774, 0.7434, 0.4919], ["O", 0.1013, 0.913, 0.6063], ["O", 0.1098, 0.54, 0.5741], ["Al", 0.8413, 0.6657, 0.6527], ["O", 0.5972, 0.2229, 0.3278], ["Y", 0.5337, 0.632, 0.4888], ["Y", 0.5723, 0.2007, 0.783], ["O", 0.7441, 0.3671, 0.8469], ["Y", 0.4468, 0.8977, 0.5169], ["O", 0.9325, 0.5415, 0.7808], ["Y", 0.4276, 0.5462, 0.274], ["O", 0.9479, 0.8939, 0.2482], ["O", 0.102, 0.1125, 0.679], ["O", 0.2536, 0.757, 0.3463], ["O", 0.5068, 0.6875, 0.7214], ["O", 0.2318, 0.8134, 0.5549], ["O", 0.4952, 0.3918, 0.3023], ["Y", 0.4623, 0.8153, 0.3847], ["Y", 0.8266, 0.3043, 0.4724], ["Y", 0.2016, 0.765, 0.6412], ["O", 0.6477, 0.304, 0.4308], ["O", 0.7475, 0.1332, 0.4072], ["Y", 0.7112, 0.7392, 0.7493], ["Y", 0.2136, 0.1848, 0.7633], ["Al", 0.7646, 0.9966, 0.4373], ["O", 0.7844, 0.6884, 0.3211], ["O", 0.9329, 0.2038, 0.5995], ["O", 0.9027, 0.8211, 0.6928], ["Y", 0.2899, 0.5399, 0.7299], ["O", 0.7145, 0.2096, 0.6301], ["O", 0.9055, 0.081, 0.4825], ["Al", 0.0812, 0.7317, 0.3445], ["Al", 0.1147, 0.6521, 0.7862], ["Al", 0.9809, 0.4913, 0.2759], ["O", 0.1868, 0.822, 0.814], ["O", 0.144, 0.1023, 0.5425], ["O", 0.3551, 0.0375, 0.5044], ["O", 0.5417, 0.8724, 0.3008], ["O", 0.7114, 0.9374, 0.5809], ["Y", 0.2709, 0.2388, 0.6162], ["O", 0.0725, 0.8608, 0.4835], ["Y", 0.7118, 0.4615, 0.3502], ["Al", 0.5449, 0.4, 0.7063], ["O", 0.0266, 0.3696, 0.703], ["O", 0.665, 0.1433, 0.5255], ["Y", 0.1543, 0.2769, 0.4886], ["O", 0.4447, 0.2037, 0.5963], ["O", 0.4573, 0.9515, 0.6305], ["H", 0.6276, 0.7268, 0.2011], ["H", 0.1518, 0.3409, 0.2441], ["H", 0.2243, 0.5797, 0.2188], ["H", 0.9768, 0.3834, 0.194], ["H", 0.9123, 0.2428, 0.9088], ["H", 0.7453, 0.361, 0.8852], ["H", 0.3508, 0.0776, 0.9263], ["H", 0.2698, 0.4181, 0.8263]]}, "structure_after_r2scan": {"lattice_angstrom": [[11.0, 0.0, 0.0], [-5.5, 9.526, 0.0], [0.0, 0.0, 25.002]], "sites_fractional": [["Mo", 0.1936, 0.7098, 0.0496], ["S", 0.86, 0.3769, 0.987], ["S", 0.8593, 0.376, 0.1112], ["Mo", 0.3598, 0.0431, 0.0504], ["S", 0.0269, 0.7104, 0.9872], ["S", 0.0265, 0.7096, 0.1125], ["Mo", 0.1937, 0.2095, 0.0505], ["S", 0.8606, 0.8769, 0.9866], ["S", 0.8592, 0.8762, 0.1121], ["Mo", 0.3601, 0.543, 0.0491], ["S", 0.028, 0.2088, 0.9876], ["S", 0.0262, 0.21, 0.1123], ["Mo", 0.5264, 0.8766, 0.0494], ["S", 0.1937, 0.5437, 0.9865], ["S", 0.1941, 0.543, 0.1111], ["Mo", 0.5274, 0.3769, 0.0506], ["S", 0.1934, 0.0432, 0.988], ["S", 0.1927, 0.0426, 0.1131], ["Mo", 0.6936, 0.7101, 0.0491], ["S", 0.3605, 0.3752, 0.9875], ["S", 0.3603, 0.3776, 0.1127], ["Mo", 0.8598, 0.0429, 0.0496], ["S", 0.5268, 0.7101, 0.9866], ["S", 0.5265, 0.71, 0.1113], ["Mo", 0.693, 0.2095, 0.0495], ["S", 0.3597, 0.8773, 0.9873], ["S", 0.36, 0.8759, 0.1126], ["Mo", 0.8601, 0.5436, 0.0495], ["S", 0.5264, 0.2105, 0.9881], ["S", 0.5273, 0.2096, 0.1128], ["Mo", 0.0265, 0.8768, 0.05], ["S", 0.6929, 0.5424, 0.9871], ["S", 0.6952, 0.5451, 0.1126], ["Mo", 0.0271, 0.3767, 0.0492], ["S", 0.6934, 0.0431, 0.9868], ["S", 0.6931, 0.0429, 0.112], ["O", 0.7223, 0.1487, 0.7886], ["Al", 0.6075, 0.1476, 0.3976], ["Al", 0.7475, 0.5752, 0.5422], ["Y", 0.9225, 0.4048, 0.6226], ["O", 0.3038, 0.1532, 0.3559], ["Y", 0.3432, 0.8354, 0.2724], ["O", 0.2785, 0.3813, 0.799], ["O", 0.2824, 0.7178, 0.457], ["O", 0.8115, 0.4589, 0.273], ["O", 0.3242, 0.2242, 0.4621], ["Y", 0.8454, 0.74, 0.4136], ["O", 0.9781, 0.1413, 0.7697], ["O", 0.4495, 0.9957, 0.4106], ["Y", 0.9038, 0.9048, 0.5504], ["O", 0.3716, 0.0533, 0.8832], ["Y", 0.8933, 0.1073, 0.6831], ["O", 0.0437, 0.4278, 0.4701], ["O", 0.6752, 0.5459, 0.6956], ["Y", 0.9033, 0.0448, 0.8466], ["O", 0.0742, 0.8783, 0.3626], ["O", 0.2119, 0.7086, 0.7357], ["O", 0.7695, 0.6629, 0.828], ["Y", 0.2524, 0.0078, 0.4267], ["O", 0.0291, 0.4137, 0.328], ["Y", 0.7682, 0.887, 0.3008], ["O", 0.4421, 0.6936, 0.5602], ["Al", 0.1838, 0.9445, 0.5449], ["O", 0.6387, 0.6861, 0.2337], ["O", 0.2051, 0.3297, 0.2743], ["Al", 0.4385, 0.1931, 0.3083], ["O", 0.3653, 0.3394, 0.701], ["Y", 0.1807, 0.5164, 0.403], ["Al", 0.214, 0.981, 0.844], ["O", 0.1393, 0.5133, 0.8068], ["O", 0.9418, 0.5997, 0.3895], ["O", 0.3237, 0.474, 0.4601], ["Al", 0.7504, 0.5008, 0.8186], ["O", 0.9608, 0.098, 0.3087], ["O", 0.2045, 0.921, 0.6984], ["O", 0.7019, 0.8931, 0.8167], ["O", 0.3061, 0.0673, 0.7843], ["Y", 0.5051, 0.2445, 0.5141], ["O", 0.9567, 0.6028, 0.6561], ["O", 0.4609, 0.9466, 0.7723], ["O", 0.1479, 0.2975, 0.3883], ["O", 0.6964, 0.9413, 0.712], ["Al", 0.0635, 0.9275, 0.6714], ["O", 0.6166, 0.5379, 0.4129], ["O", 0.062, 0.6796, 0.2769], ["Al", 0.2826, 0.5506, 0.5874], ["O", 0.5668, 0.4618, 0.536], ["O", 0.7689, 0.8814, 0.3868], ["Al", 0.6295, 0.9664, 0.7727], ["O", 0.3367, 0.0408, 0.2674], ["Al", 0.285, 0.8944, 0.7561], ["O", 0.388, 0.5787, 0.3574], ["O", 0.2578, 0.3847, 0.573], ["Al", 0.0634, 0.2725, 0.3271], ["O", 0.0431, 0.4346, 0.2193], ["O", 0.3136, 0.618, 0.653], ["O", 0.5394, 0.2174, 0.7076], ["O", 0.5867, 0.393, 0.7852], ["O", 0.5914, 0.847, 0.4644], ["Y", 0.5434, 0.799, 0.6507], ["O", 0.0954, 0.0392, 0.8487], ["Y", 0.0826, 0.6378, 0.5066], ["O", 0.3243, 0.6423, 0.2325], ["Y", 0.1228, 0.0301, 0.2949], ["Y", 0.8413, 0.6627, 0.2452], ["Y", 0.9354, 0.3311, 0.7829], ["O", 0.8435, 0.4854, 0.5332], ["O", 0.7873, 0.6862, 0.5972], ["O", 0.9256, 0.2491, 0.8726], ["Al", 0.7463, 0.1067, 0.5784], ["Al", 0.5316, 0.1242, 0.6485], ["Y", 0.3836, 0.3728, 0.3955], ["O", 0.7711, 0.7157, 0.497], ["O", 0.0703, 0.8826, 0.605], ["O", 0.1208, 0.5462, 0.5804], ["Al", 0.8297, 0.6536, 0.661], ["O", 0.5941, 0.2122, 0.3354], ["Y", 0.5261, 0.615, 0.493], ["Y", 0.5412, 0.1764, 0.8014], ["O", 0.7061, 0.3536, 0.8638], ["Y", 0.4361, 0.8829, 0.5174], ["O", 0.9095, 0.5245, 0.7894], ["Y", 0.4312, 0.5414, 0.2797], ["O", 0.9454, 0.8841, 0.2492], ["O", 0.096, 0.1022, 0.6749], ["O", 0.2495, 0.7475, 0.3505], ["O", 0.5062, 0.6829, 0.7311], ["O", 0.2308, 0.8087, 0.5595], ["O", 0.492, 0.3797, 0.3053], ["Y", 0.4626, 0.805, 0.3889], ["Y", 0.8274, 0.2914, 0.4835], ["Y", 0.1929, 0.745, 0.6442], ["O", 0.6498, 0.2953, 0.4387], ["O", 0.7493, 0.124, 0.4148], ["Y", 0.7109, 0.7358, 0.7604], ["Y", 0.1991, 0.1823, 0.7602], ["Al", 0.7634, 0.982, 0.4404], ["O", 0.7728, 0.6774, 0.3224], ["O", 0.9136, 0.2471, 0.561], ["O", 0.8951, 0.8169, 0.6975], ["Y", 0.292, 0.5447, 0.7374], ["O", 0.7164, 0.1852, 0.6353], ["O", 0.9063, 0.0473, 0.484], ["Al", 0.0766, 0.7224, 0.3473], ["Al", 0.0936, 0.6406, 0.7923], ["Al", 0.9817, 0.4869, 0.2754], ["O", 0.1668, 0.8137, 0.8185], ["O", 0.1467, 0.0957, 0.5498], ["O", 0.3455, 0.0241, 0.507], ["O", 0.5391, 0.8589, 0.3038], ["O", 0.7611, 0.9615, 0.6004], ["Y", 0.2844, 0.2368, 0.6203], ["O", 0.0655, 0.8486, 0.4878], ["Y", 0.7088, 0.4502, 0.3534], ["Al", 0.5417, 0.3805, 0.7167], ["O", 0.9894, 0.3361, 0.6951], ["O", 0.6349, 0.1063, 0.5276], ["Y", 0.144, 0.2648, 0.4968], ["O", 0.4516, 0.1899, 0.6023], ["O", 0.456, 0.9368, 0.6395], ["H", 0.6169, 0.7159, 0.2005], ["H", 0.1564, 0.3428, 0.2441], ["H", 0.2324, 0.576, 0.2177], ["H", 0.9771, 0.3893, 0.1909], ["H", 0.9985, 0.3132, 0.8964], ["H", 0.7773, 0.3374, 0.879], ["H", 0.3859, 0.1292, 0.9063], ["H", 0.2298, 0.4059, 0.8254]]}, "definitions": "The barrier for holes is the channel's valence edge less the insulator's, and that for electrons is the insulator's conduction edge less the channel's. By our own rule, the glass's valence edge passes over one filled level for every 20 anions, which in oxides usually puts it 0.2 to 0.7 eV under the highest, and with nitrogen can put it further. Its conduction edge passes over up to as many empty levels that are spread over fewer than ten atoms.", "run_times": ["r²SCAN and HSE06 on the channel in our DFT code, 2 runs (3 to 12 atoms): 8 to 30 s each on 16 vCPUs (AMD EPYC, Intel Xeon).", "melt, quench and vibrations of the glass with PET-MAD, 6 runs (105 atoms): 1,989 to 2,184 s each on 4 vCPUs (AMD EPYC).", "r²SCAN relaxation of the glass in our DFT code, 6 runs (105 atoms): 94 to 702 s each on 16 vCPUs (AMD EPYC, Intel Xeon).", "levels of the glass in our DFT code, once with HSE06 and twice with dielectric-dependent PBE0, 6 runs (105 atoms): 182 to 399 s each on 16 vCPUs (AMD EPYC, Intel Xeon).", "melt and quench of the film with PET-MAD, 16 runs (132 atoms): 897 to 2,936 s each on 4 vCPUs (AMD EPYC, Intel Xeon).", "relaxation of the sheet on the film with PET-MAD and D3, 16 runs (168 atoms): 402 to 1,343 s each on 4 vCPUs (AMD EPYC).", "r²SCAN+rVV10 relaxation of the stack in our DFT code, 16 runs (168 atoms): 68 to 180 s each on 16 vCPUs (AMD EPYC, Intel Xeon)."]}